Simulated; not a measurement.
{"formula": "CsNaSi2O5", "space_group": "Pna2_1", "property": "band gap", "method": {"name": "HSE06, without phonons or spin–orbit coupling, but for the values that name the coupling", "program": "dft"}, "values": {"band_gap_eV": 6.34, "gap_type": "direct", "valence_top_at": "Γ", "conduction_bottom_at": "Γ", "least_direct_gap_eV": 6.34, "band_gap_with_spin_orbit_eV": 6.34}, "structure": {"cell": {"a": 17.175, "b": 4.923, "c": 13.379}, "sites": [["Cs", "4a", 0.0172, 0.2439, 0], ["Cs", "4a", 0.2336, 0.7337, 0.3617], ["Na", "4a", 0.0959, 0.2453, 0.2688], ["Na", "4a", 0.1543, 0.739, 0.092], ["Si", "4a", 0.0255, 0.2753, 0.7198], ["Si", "4a", 0.1045, 0.7686, 0.8161], ["Si", "4a", 0.1452, 0.2224, 0.5445], ["Si", "4a", 0.2243, 0.7166, 0.641], ["O", "4a", 0.034, 0.5852, 0.7659], ["O", "4a", 0.063, 0.8078, 0.2154], ["O", "4a", 0.0655, 0.2833, 0.6085], ["O", "4a", 0.0805, 0.0854, 0.7916], ["O", "4a", 0.1171, 0.723, 0.931], ["O", "4a", 0.1325, 0.2673, 0.4296], ["O", "4a", 0.1691, 0.9057, 0.5692], ["O", "4a", 0.1874, 0.3013, 0.1452], ["O", "4a", 0.1844, 0.7084, 0.7523], ["O", "4a", 0.2159, 0.4067, 0.5944]], "relaxed_in": "r²SCAN", "starting_structure": "a measured one from the Crystallography Open Database"}, "ground_state": {"method": "r²SCAN", "program": "dft", "energy_above_hull_meV_per_atom": 0, "band_gap_eV": 5.31, "magnetic_order": "none"}, "notes_on_the_results": {"notes": ["Spin–orbit coupling doesn't change the gap in r²SCAN on this structure, and so is taken not to change HSE06's."], "on_the_method": {"known_error": "In our tests on 19 crystals other than halides to which it gave over 6 eV, HSE06 missed the measured gap, mostly an edge of absorption, by 0.65 eV on average, and was usually too narrow."}}, "run_times": {"this_property": ["HSE06 single point with band energies (72 atoms, 4 k-points, bands at 8 k-points): 86 s on 32 vCPUs (AMD EPYC).", "r²SCAN+SOC single point with band energies (72 atoms, 12 k-points, with a search for the band edges over many further k-points): 9.3 min on 16 vCPUs (AMD EPYC).", "Together these used 3.3 vCPU-hours.", "Of these, the runs added for a study of the band edges with spin–orbit coupling (methods run: r²SCAN+SOC) used 2.5 vCPU-hours.", "A calculation may also rest on runs that weren't added for it."]}}